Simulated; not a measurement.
{"formula": "V2RhAu", "space_group": "P4/mmm", "property": "Mössbauer parameters", "of": {"nucleus": "197Au"}, "method": {"name": "r²SCAN", "program": "dft", "known_error": "Those of linear gold(I) were 11 to 38% too small, and those of square-planar gold(III) up to 1.9 mm/s off, most of all where the measured one is near zero. These runs use the DFT code's usual PAW data, as the ground state did."}, "notes": ["The hyperfine field rests on the calculated magnetic order, leaves out its orbital and dipolar parts, which can be as large, and isn't given as a value. It has hardly been tested at this nucleus, and may be several times off.", "Spin–orbit coupling is left out, which can move the gradients at and beside Au. In our tests it moved some heavy elements' by next to nothing, and Bi's in Bi₂Se₃ by over half.", "The gradients are those of the magnetic state, whose order, uneven filling of the orbitals or slight distortion can give a site a gradient or an asymmetry that the structure's symmetry forbids.", "The line was fitted to shifts from −1.47 to +2.45 mm/s, so one outside that range may be further off.", "The remaining notes are on the crystal's structure and ground state.", "r²SCAN can give a metal moments that are too large, or that the real one lacks, and can choose the wrong order."], "structure": {"cell": {"a": 3.851, "c": 3.897}, "sites": [["V", "2e", 0, 0.5, 0.5], ["Rh", "1a", 0, 0, 0], ["Au", "1c", 0.5, 0.5, 0]], "relaxed_in": "r²SCAN", "starting_structure": "a calculated one from the Alexandria database"}, "values": {"sites": {"Au": {"isomer_shift_mm_per_s": null, "quadrupole_splitting_mm_per_s": 0.06, "Vzz_1e21_V_per_m2": 0.55, "asymmetry": 0, "Vzz_axis": "along c", "contact_hyperfine_field_T": null}}}, "ground_state": {"method": "r²SCAN", "program": "dft", "energy_above_hull_meV_per_atom": 78, "magnetic_order": "antiferromagnetic"}, "notes_on_the_results": {"notes": ["The parameters are for atoms at rest. Velocities are for the γ ray of 77.3 keV. The splitting has the sign of eQVzz, for the ground level's tabulated quadrupole moment Q of +547 mb (Stone, IAEA, INDC(NDS)-0833, 2021).", "At Au the isomer shift comes out as +4.86 mm/s.", "At Au the calculation gives a contact hyperfine field of zero.", "By Löwdin's projections in the DFT code, Au's d orbitals hold 9.48 electrons, and dxy + dx²−y² − (dxz + dyz)/2 − dz² is 0.00, with z along the axis of Vzz. These counts move charge from anions to cations, so they compare only between sites with like neighbours, and to about 0.03 electron. A positive imbalance makes Vzz more positive, but uneven p orbitals, which aren't counted, often outweigh it.", "The isomer shift is against a source in Pt, from the density at the nucleus by a straight line that is fitted to the measured shifts of 12 sites. It misses those by nearly a fifth of their range, so the shift isn't given as a value."]}, "run_times": {"this_property": ["r²SCAN single point with electric field gradients (4 atoms, 17,100 k-points, spin-polarised): 2.8 min on 16 vCPUs (Intel Xeon).", "r²SCAN single point with electric field gradients on a coarser k-mesh as a check (4 atoms, 6,750 k-points, spin-polarised): 3.2 min on 4 vCPUs (Intel Xeon).", "r²SCAN single point (4 atoms, 4,050 k-points, spin-polarised): 43 s on 16 vCPUs (AMD EPYC).", "Together these used 68 vCPU-minutes."]}}